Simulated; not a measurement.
{"formula": "ZrTiN", "space_group": "C2/m", "property": "relaxed structure and formation energy", "method": {"name": "r²SCAN", "program": "dft", "known_error": "On compounds other than oxides and halides in our tests, it missed measured formation enthalpies by 0.06 eV per atom and volumes by 1.6% on average. Its competing phases and elements may have used one too. Put on one zero, their energies agreed within 0.13 meV per atom in nine of ten, but about one magnetic run in fifty ended in another state."}, "notes": ["A learned potential took the relaxation's first steps, and DFT finished it. No distortion of lower symmetry was looked for, except any that an order of spins or orbitals brings, so the crystal may be unstable against one.", "The hull is built from a list of measured and predicted phases of these elements, in the same method. Most of those were relaxed by a learned potential and then loosely by DFT, which in a few left the potential's cell as it was.", "In our tests the cohesive energies of 22 transition metals missed by 0.4 eV per atom on average, and a compound carries its elements' errors in proportion.", "The states at the Fermi level are averaged over about 0.1 eV.", "The formation energy is relative to ω-Zr (lower in r²SCAN than its usual form), ω-Ti (lower in r²SCAN than its usual form) and N₂ molecules.", "Our list of phases has no other structure of this formula, so none was compared."], "caution": "Some of these results are doubtful; see the notes after them.", "values": {"formation_energy_eV_per_atom": -1.358, "energy_above_hull_meV_per_atom": 61, "cohesive_energy_eV_per_atom": 6.41, "band_gap_eV": 0.0, "states_at_fermi_level_per_eV_per_atom": 0.69, "unenhanced_sommerfeld_coefficient_mJ_per_K2_per_mol_of_atoms": 1.62, "density_g_per_cm3": 5.89, "volume_Å3_per_atom": 14.39, "magnetic_order": "ferromagnetic", "kind_of_order_is_decided_in_this_method": false, "net_moment_μB_per_formula_unit": 0.28, "dimensions_of_bonding": 3, "is_polar": false, "nearest_neighbours_Å": {"Ti–N": 2.07, "Zr–N": 2.26}, "neighbours": {"Zr": "3 N (1 at 2.26 and 2 at 2.29 Å), 7 Ti at 3.04 to 3.17 Å and 5 Zr (2 at 3.15, 2 at 3.18 and 1 at 3.20 Å)", "Ti": "3 N (1 at 2.07 and 2 at 2.09 Å), 5 Ti (2 at 2.88, 2 at 3.15 and 1 at 3.47 Å) and 7 Zr at 3.04 to 3.17 Å", "N": "3 Ti (1 at 2.07 and 2 at 2.09 Å) and 3 Zr (1 at 2.26 and 2 at 2.29 Å) [NTi₃Zr₃ octahedron, angles 87 to 98°]"}, "lowest_mixture_of_other_formulas": [{"formula": "Ti2N", "space_group": "P4_2/mnm", "share_of_atoms": 0.5, "formation_energy_eV_per_atom": -1.458, "structure_is_from": "the Materials Project"}, {"formula": "Zr2N", "space_group": "P4_2/mnm", "share_of_atoms": 0.5, "formation_energy_eV_per_atom": -1.38, "structure_is_from": "the Materials Project"}], "energy_above_that_mixture_meV_per_atom": 61}, "structure": {"cell": {"a": 11.296, "b": 3.152, "c": 5.405, "beta": 116.18}, "sites": [["Zr", "4i", 0.1202, 0, 0.303], ["Ti", "4i", 0.3601, 0, 0.1863], ["N", "4i", 0.2486, 0, 0.762]], "relaxed_in": "r²SCAN", "before_relaxation": {"source": "a calculated one from the Alexandria database", "space_group": "C2/m", "cell": {"a": 11, "b": 3.192, "c": 5.38, "beta": 112.5}, "sites": [["Zr", "4i", 0.1204, 0, 0.3177], ["Ti", "4i", 0.3602, 0, 0.1698], ["N", "4i", 0.2488, 0, 0.76]]}}, "notes_on_the_results": {"notes": ["Through its 3 N, Zr shares edges with 2 Zr and 1 Ti, and corners with 2 Zr (Zr–N–Zr 87°) and 7 Ti. Through its 3 N, Ti shares edges with 1 Zr and 2 Ti, and corners with 7 Zr and 2 Ti (Ti–N–Ti 98°).", "The magnetic order is undecided, since the lowest states are too close to rank with confidence. DFT often gives a metal weak moments that the real one lacks, so this one's may not be real."]}, "run_times": {"relaxation_and_ground_state": ["The learned potential PET-MAD, first guess at the structure, which DFT may not use (6 atoms): 18 s on 4 vCPUs (AMD EPYC).", "r²SCAN single point, 8 runs (6 atoms): from 6 s (384 k-points, light settings) to 51 s (384 k-points, spin-polarised, light settings) on 4 vCPUs (AMD EPYC), summing to 2.0 min.", "r²SCAN single point, 5 runs (spin-polarised): from 16 s (6 atoms, 1,125 k-points) to 30 s (12 atoms, 192 k-points, light settings) on 16 vCPUs (AMD EPYC), summing to 1.9 min.", "r²SCAN relaxation, 2 runs (6 atoms): 19 s (1,125 k-points, 7 steps) and 23 s (432 k-points, spin-polarised, 9 steps) on 16 vCPUs (AMD EPYC).", "r²SCAN single point with band energies (6 atoms, 1,125 k-points, bands at 798 k-points, spin-polarised): 14 s on 16 vCPUs (AMD EPYC).", "Together these used 56 vCPU-minutes."]}}